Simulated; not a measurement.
{"formula": "C4H6CdN8S2", "space_group": "P2_1/c", "property": "band gap under pressure", "method": {"name": "r²SCAN+rVV10, from cells of slightly less and more volume with the shape and atoms relaxed, at 0 K", "program": "dft", "known_error": "In our tests of r²SCAN on nine mostly stiff crystals without moments, the gap's dE/d ln V was on average 1.0 eV from the measured one and its dE/dP 7 meV per GPa, though a soft crystal's error per GPa can be many times that."}, "notes": ["Its molecules, chains or layers are only weakly bound to one another, so the modulus, and any slope per GPa, is rough.", "The remaining notes are on the crystal's structure and ground state.", "The gap in r²SCAN+rVV10 is typically 20 to 30% too narrow, by our tests."], "caution": "Some of these results are doubtful; see the notes after them.", "values": {"gap_slope_with_pressure_meV_per_GPa": 12.0, "gap_slope_with_log_volume_eV": -0.29, "least_direct_gap_slope_with_log_volume_eV": null, "hydrostatic_bulk_modulus_GPa": 24.3}, "structure": {"cell": {"a": 11.32, "b": 5.297, "c": 7.716, "beta": 92.51}, "sites": [["Cd", "2a", 0, 0, 0], ["C", "4e", 0.1949, -0.0041, 0.6405], ["C", "4e", 0.3936, 0.6979, 0.2219], ["N", "4e", 0.1637, 0.2036, 0.5511], ["N", "4e", 0.2635, 0.1956, 0.9929], ["N", "4e", 0.3136, 0.5231, 0.1333], ["N", "4e", 0.3543, 0.1708, 0.5415], ["H", "4e", 0.354, 0.6152, 0.7188], ["H", "4e", 0.4087, 0.6374, 0.3562], ["H", "4e", 0.4761, 0.6973, 0.1547], ["S", "4e", 0.1106, 0.7227, 0.2434]], "relaxed_in": "r²SCAN+rVV10", "starting_structure": "a measured one from the Crystallography Open Database"}, "ground_state": {"method": "r²SCAN+rVV10", "program": "dft", "energy_above_hull_meV_per_atom": 290, "band_gap_eV": 3.48, "magnetic_order": "none"}, "notes_on_the_results": {"notes": ["With 2% less and more volume (steps of 0.02 in ln V), and the shape and atoms relaxed, the pressure changes by +0.53 and −0.44 GPa, which is a bulk modulus of 24.3 GPa. Each 1% of volume changes a by 0.29%, b by 0.42% and c by 0.29%, and the angles too.", "The r²SCAN+rVV10 gap changes by +5 meV when squeezed and by −7 meV when stretched, so dE/d ln V is −0.29 eV and dE/dP is 12.0 meV per GPa.", "The least direct gap changes by −24 meV when squeezed and by −3 meV when stretched. Those make no single slope. The squeezed side alone gives a dE/d ln V of 1.20 eV and the stretched side −0.17, and neither counts as a result.", "A slope of under 1 eV in the volume is within the method's error, so even its sign is unsure."]}, "run_times": {"this_property": ["r²SCAN+rVV10 relaxation in a fixed cell, 7 runs (42 atoms, 105 k-points): from 21 s (1 step) to 1.9 min (8 steps) on 16 vCPUs, summing to 5.6 min.", "r²SCAN+rVV10 single point with band energies, 3 runs (42 atoms, 24 k-points): from 10 s (bands at 33 k-points) to 17 s (bands at 37 k-points) on 16 vCPUs, summing to 43 s.", "Together these used 1.7 vCPU-hours."]}}